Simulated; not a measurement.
{"formula": "Na3Tl3MnCl8", "space_group": "R-3m", "property": "orbital make-up of the electronic states", "method": {"name": "r²SCAN+U+rVV10 (U = 1.7 eV on Mn), with Löwdin's projections of the states", "program": "our DFT code", "known_error": "In our tests on eleven compounds of Cr to Ni, VASP's U, which acts on other orbitals than our DFT code's, gave the d states 1 to 9 points more of the valence edge, in one made the lowest empty state another band's, and moved the d states' centre up by up to 0.4 eV and the anion's p down by up to 0.6 in the five where those were compared, while another choice of orbitals often changes a share by 10 to 60% of itself."}, "notes": ["Our DFT code projects the states on free atoms' orbitals, made orthogonal by Löwdin's method, and our own script averages over energy, so counts and shares are approximate.", "A shell's centre is the mean energy of the middle 80% of its filled states, over all its element's atoms, and its marks are the means around their 10% and 90% points. Its count includes its share of the bonds, so a formally empty shell has one too.", "Energies are from the valence-band top, and states are counted down to −12 eV, or −17 for Tl 6s, Tl 6p and Cl 3p. A shell may have gaps between its marks, so its centre is a mean and needn't be a level. Weight in a distant band can pull a mark far out, and the centre too.", "The U lowers the filled states of the shell that it acts on and raises the empty ones, so these figures depend on its size.", "The shares of the highest filled and the lowest empty state are means over any states that are degenerate with them. Those within 0.3 eV can differ, since a flatter band nearby can outweigh that state.", "The rest of the states lies in shells that aren't named, such as most elements' outer s, or in no orbital, as between the atoms. Most metals' empty p shells aren't projected on, so their neighbours' counts and shares take in part of that weight.", "These states are calculated without spin–orbit coupling, which would split Tl 6p.", "The remaining notes are on the crystal's structure and ground state.", "In our tests on five chlorides and bromides, the gap in r²SCAN with a U was up to 1.5 eV too narrow.", "With spin–orbit coupling a gap in r²SCAN+U+rVV10 is usually too narrow, so it needn't be nearer the real one than the gap without.", "r²SCAN+U+rVV10 can choose the wrong magnetic order, or give one to a crystal that really has none."], "caution": "The crystal's structure or ground state is in some doubt; see the notes after the results.", "values": {"filled_shells": {"Tl 6s": {"electrons_per_atom": 1.9, "centre_eV": -3.19, "lower_mark_eV": -4.8, "upper_mark_eV": -0.4}, "Tl 6p": {"electrons_per_atom": 0.8, "centre_eV": null, "lower_mark_eV": null, "upper_mark_eV": -1.6}, "Mn 3d": {"electrons_per_atom": 5.2, "centre_eV": -2.58, "lower_mark_eV": -3.6, "upper_mark_eV": -0.4}, "Cl 3p": {"electrons_per_atom": 5.6, "centre_eV": -1.93, "lower_mark_eV": -3.4, "upper_mark_eV": -0.8}}, "shares_within_0.3_eV_of_the_valence_band_top_percent": {"Cl 3p": 65, "Mn 3d": 24, "Tl 6s": 9, "Tl 6p": 1, "the rest": 1}, "shares_within_0.3_eV_of_the_conduction_band_bottom_percent": {"Tl 6p": 75, "Cl 3p": 15, "Tl 6s": 1, "the rest": 9}, "shares_of_the_highest_filled_state_percent": {"Cl 3p": 75, "Tl 6s": 25, "the rest": 1}, "shares_of_the_lowest_empty_state_percent": {"Tl 6p": 76, "Cl 3p": 15, "the rest": 9}}, "structure": {"cell": {"a": 7.989, "c": 22.167}, "sites": [["Na", "9d", 0.5, 0, 0.5], ["Tl", "9e", 0.5, 0, 0], ["Mn", "3b", 0, 0, 0.5], ["Cl", "6c", 0, 0, 0.2359], ["Cl", "18h", 0.1539, 0.8461, 0.5651]], "relaxed_in": "r²SCAN+U+rVV10 (U = 1.7 eV on Mn)", "starting_structure": "a calculated one from the Alexandria database"}, "ground_state": {"method": "r²SCAN+U+rVV10", "program": "our DFT code", "energy_above_hull_meV_per_atom": 39, "magnetic_order": "antiferromagnetic", "kind_of_order_is_decided_in_this_method": false}, "notes_on_the_results": {"notes": ["Part of Tl 6p lies far down, among the s bands, which pull its lower mark down to −14.2 eV, and can pull its centre too, which comes out at −4.68 eV, so neither is given as a value.", "The remaining notes are on the crystal's structure and ground state.", "The magnetic order is undecided, since the lowest states are too close to rank with confidence. The spins lie 8.0 Å or more apart and hardly couple, so they would be paramagnetic at all but the lowest temperatures.", "The ground state's band edges weren't searched for again with spin–orbit coupling, so its gap with that may be too wide."]}, "run_times": {"this_property": ["Our DFT code, r²SCAN+U+rVV10 single point with density of states (30 atoms, 36 k-points, 245-point k-mesh for the density of states, spin-polarised): 4.4 min on 16 vCPUs (Intel Xeon)."]}}